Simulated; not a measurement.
{"formula": "C12H4Br4O2", "space_group": "P2_1/c", "property": "refractive index and optical absorption", "method": {"name": "r²SCAN+rVV10 by independent particles, moved to HSE06's gap, without excitons, local fields, phonons or spin–orbit coupling", "program": "dft", "known_error": "In our tests on three crystals of molecules or rare-gas atoms the refractive index was 6 to 9% too high, partly because their relaxed cells are denser than the measured ones."}, "notes": ["Local fields, which are strong in a molecule or a molecular ion, would lower the index most along its bonds, and can halve the birefringence, though they hardly changed a carbonate's.", "The onsets rest on HSE06's gap, which is too narrow in such crystals, and leave out excitons, which lower a real edge and so take back much of that error, or reverse it. In our two tests, that gap lay 0.3 and 0.4 eV above the measured edge of absorption.", "Coordinates of k are in the reciprocal axes of the conventional cell."], "caution": "The crystal's structure or ground state is in some doubt; see the notes after the results.", "structure": {"cell": {"a": 4.842, "b": 10.615, "c": 12.567, "beta": 104.23}, "sites": [["C", "4e", 0.0252, 0.0338, 0.3545], ["C", "4e", 0.0571, 0.5417, 0.0436], ["C", "4e", 0.0717, 0.618, 0.2268], ["C", "4e", 0.2556, 0.6385, 0.0325], ["C", "4e", 0.2688, 0.7207, 0.2189], ["C", "4e", 0.3548, 0.7216, 0.1147], ["H", "4e", 0.1685, 0.5394, 0.8414], ["H", "4e", 0.3222, 0.6492, 0.957], ["O", "4e", 0.3532, 0.7015, 0.7916], ["Br", "4e", 0.056, 0.1113, 0.1436], ["Br", "4e", 0.3947, 0.1486, 0.9015]], "relaxed_in": "r²SCAN+rVV10", "starting_structure": "a measured one from the Crystallography Open Database"}, "values": {"refractive_index_at_long_wavelengths": 2.49, "electronic_permittivity": 6.37, "refractive_index_at_589_nm": 0.96, "refractive_index_at_589_nm_by_polarisation": {"at 26° from c": 0.33, "along b": 0.14, "at 12° from a": 2.42}, "birefringence_at_long_wavelengths": 0.984, "birefringence_at_589_nm": 2.283, "abbe_number": null, "onset_of_direct_absorption_at_1_per_μm_eV": 1.65, "onset_above_band_gap_eV": 0.13, "onset_of_direct_absorption_at_10_per_μm_eV": 1.67, "direct_absorption_at_589_nm_per_μm": 34, "efficiency_of_an_ideal_solar_cell_0.5_μm_thick_by_direct_absorption_percent": 25.8}, "ground_state": {"method": "r²SCAN+rVV10", "program": "dft", "energy_above_hull_meV_per_atom": 312, "magnetic_order": "none"}, "notes_on_the_results": {"notes": ["Every transition is moved up by 0.47 eV, which makes the least direct gap 1.65 eV, as in HSE06. The band gap in HSE06 is 1.51 eV, and without phonons nothing is absorbed between the two.", "The transition across r²SCAN+rVV10's least direct gap, at a point near k = (0.5, 0.35, 0), is weak: its Kane energy 2|p|²/m is 0.49 eV, as a mean over polarisations. The first transition at that point whose mean Kane energy is 1 eV or more lies 0.06 eV higher. But absorption is strong just above that gap, so the transition across the least direct gap doesn't describe the edge.", "Some polarisation reaches 1 per μm at 1.65 eV, and at 1.78 eV all of them do, a spread of 0.13 eV. The first polarisation lies along b and the last at 12° from a, 90° apart.", "Up to 9 eV, the mean ε₂, smoothed by 0.1 eV, has 9 peaks, of which the lowest in energy and the most prominent are 27 at 1.8 eV, 2.9 at 4.9 eV, 2.1 at 5.8 eV and 2.2 at 6.7 eV.", "Light of 589 nm lies above the direct gap, so the index there is the real part of a complex one, which we haven't tested and which can change fast with the wavelength. The mean index doesn't rise from 656 nm to 486, where it is 1.58 and 0.63, so it has no Abbe number.", "The mean indices, the absorption, its onsets and the efficiency are from n and k averaged over the three principal polarisations, whose permittivities are the eigenvalues of the complex tensor. The electronic permittivity is the mean of those eigenvalues in the static limit, and so needn't be the mean index squared. At 589 nm the three polarisations have indices of 0.14, 0.33 and 2.41, and coefficients 4πk/λ of 43, 54 and 6.5 per μm. The onsets that are given for single polarisations are for linear ones, which needn't be these. Where the polarisations differ much, a real film or powder can be far from their mean, depending on its grains' size and orientation. For the first polarisation, ε₁ is negative, and a flat face would reflect 90% of the light, so the coefficient says how fast light dies away inside the crystal, and not how much of a beam is absorbed. For the second polarisation, ε₁ is negative, and a flat face would reflect 84% of the light, so the coefficient says how fast light dies away inside the crystal, and not how much of a beam is absorbed. Strong transitions at lower photon energies push at least one polarisation's ε₁ near or below zero there. Local fields and those transitions' lifetimes would move and weaken that resonance, so the values at this wavelength are only rough.", "Sunlight (AM1.5G) offers 28.5 mA/cm² above the band gap of 1.51 eV, of which a film 500 nm thick on a mirror, with no reflection at its front, absorbs 23.1 by direct transitions. With only the radiative loss of a perfect absorber with that gap, a film's efficiency would be 25.8%.", "At photon energies where a polarisation has a negative ε₁ and an ε₂ under 0.05, it reflects light and hardly absorbs it, so its k counts as zero in the absorption, the onsets and the efficiency. Part of the solar current comes from photon energies at which a polarisation has a negative ε₁, and a flat face would reflect over 90% of its light. Leaving those k out would lower the efficiency from 25.8 to 22.7%.", "The remaining notes are on the crystal's structure and ground state.", "In our tests on crystals of molecules, so narrow a gap in r²SCAN+rVV10 was typically 25 to 40% narrower than HSE06's, which may itself be too narrow."]}, "run_times": {"this_property": ["HSE06 single point with band energies (44 atoms, 24 k-points, bands at 6 k-points): 65 s on 32 vCPUs (Intel Xeon).", "r²SCAN+rVV10 single point with independent-particle optics (44 atoms, 32 k-points, 225 bands, k·p interpolation between the k-points): 38 s on 16 vCPUs (Intel Xeon).", "r²SCAN+rVV10 single point with independent-particle optics (44 atoms, 32 k-points, 1 k-point for the optics, 57 empty bands): 16 s on 16 vCPUs (AMD EPYC).", "Together these used 49 vCPU-minutes."]}}